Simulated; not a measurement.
{"formula": "Co2MnS4", "space_group": "P4_122", "property": "band gap", "method": {"name": "HSE06, without phonons or spin–orbit coupling", "program": "dft", "known_error": "In our tests HSE06 and r²SCAN disagreed on which magnets are half-metals, as on Co₂MnSi and Co₂FeSi, and we have no test of one spin's gap against measurement."}, "notes": ["HSE06 exaggerates a metal's splitting of the spins, and can make a half-metal of one that really has no such gap, or no moments.", "The calculation keeps the crystal's symmetry, so it could miss a gap that needs orbitals or charges to order, or atoms to pair.", "The remaining notes are on the crystal's structure and ground state.", "Without a U, r²SCAN can turn an insulating sulfide or selenide with moments into a metal, as r²SCAN did GaV₄S₈ in our tests, though most such metals had no gap in HSE06 either.", "r²SCAN can give a metal moments that are too large, or that the real one lacks, and can choose the wrong order."], "values": {"band_gap_eV": 0.0, "gap_of_one_spin_eV": 1.72}, "structure": {"cell": {"a": 6.822, "c": 9.607}, "sites": [["Co", "4a", 0, 0.2477, 0], ["Co", "4c", 0.2451, 0.2451, 0.375], ["Mn", "4b", 0.5, 0.2455, 0], ["S", "8d", 0.0161, 0.2379, 0.7635], ["S", "8d", 0.2403, 0.483, 0.9971]], "relaxed_in": "r²SCAN", "starting_structure": "a calculated one from the Open Quantum Materials Database"}, "ground_state": {"method": "r²SCAN", "program": "dft", "energy_above_hull_meV_per_atom": 30, "band_gap_eV": 0.0, "magnetic_order": "ferrimagnetic"}, "notes_on_the_results": {"notes": ["It is a half-metal in HSE06: the minority spin has a gap of 1.72 eV, with the Fermi level about 0.3 eV above the gap's lower edge.", "In r²SCAN it isn't a half-metal.", "The remaining notes are on the crystal's structure and ground state.", "Another structure of this formula, one built by analogy with a form of NiCo₂S₄, in space group Fd-3m, lies 18 meV per atom below the crystal."]}, "run_times": {"this_property": ["HSE06 single point with band energies, 2 runs (28 atoms, 32 k-points, bands at 7 k-points, spin-polarised): 2.1 to 2.8 min each on 32 vCPUs.", "PBEsol+U single point, 6 runs (28 atoms, 8 k-points, spin-polarised): 16 to 32 s each on 4 vCPUs (AMD EPYC), summing to 2.5 min.", "PBEsol+U search for the lowest filling of the orbitals (28 atoms, 8 k-points, spin-polarised, light settings): 4.2 min on 4 vCPUs (AMD EPYC).", "Together these used 3.1 vCPU-hours."]}}